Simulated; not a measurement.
{"formula": "MgBe2As2", "space_group": "P-3m1", "property": "relaxed structure and formation energy", "method": {"name": "r²SCAN", "program": "dft", "known_error": "On compounds other than oxides and halides in our tests, it missed measured formation enthalpies by 0.06 eV per atom and volumes by 1.6% on average. Its competing phases and elements may have used any of our builds. Put on one zero, their energies agreed within 0.13 meV per atom in nine of ten, but about one magnetic run in fifty ended in another state."}, "notes": ["A learned potential took the relaxation's first steps, and DFT finished it. No distortion of lower symmetry was looked for, except any that an order of spins or orbitals brings, so the crystal may be unstable against one.", "The hull is built from a list of measured and predicted phases of these elements, in the same method. Most of those were relaxed by a learned potential and then loosely by DFT, which in a few left the potential's cell as it was.", "The formation energy is relative to hcp Mg, hcp Be and black As (not its usual form).", "Our list of phases has no other structure of this formula, so none was compared."], "structure": {"cell": {"a": 3.779, "c": 6.416}, "sites": [["Mg", "1a", 0, 0, 0], ["Be", "2d", "1/3", "2/3", 0.375], ["As", "2d", "1/3", "2/3", 0.7362]], "relaxed_in": "r²SCAN", "before_relaxation": {"source": "a calculated one from the Materials Project", "space_group": "P-3m1", "cell": {"a": 3.785, "c": 6.414}, "sites": [["Mg", "1a", 0, 0, 0], ["Be", "2d", "1/3", "2/3", 0.3739], ["As", "2d", "1/3", "2/3", 0.7362]]}}, "values": {"formation_energy_eV_per_atom": -0.442, "energy_above_hull_meV_per_atom": 0, "cohesive_energy_eV_per_atom": 3.45, "band_gap_eV": 0.86, "gap_is_direct": false, "least_direct_gap_eV": 2.89, "density_g_per_cm3": 4.02, "volume_Å3_per_atom": 15.87, "magnetic_order": "none", "dimensions_of_bonding": 3, "is_polar": false, "nearest_neighbours_Å": {"Be–As": 2.3, "Mg–As": 2.76}, "neighbours": {"Mg": "6 As at 2.76 Å [MgAs₆ octahedron, angles 86 to 94°]", "Be": "4 As (3 at 2.30 and 1 at 2.32 Å) [BeAs₄ tetrahedron]", "As": "4 Be (3 at 2.30 and 1 at 2.32 Å) and 3 Mg at 2.76 Å"}, "shortest_distances_of_other_pairs_Å": {"Be–Be": 2.71, "Mg–Be": 3.25, "Mg–Mg": 3.78}, "lowest_mixture_of_other_formulas": [{"formula": "Be3As2", "space_group": "P-42_1m", "share_of_atoms": 0.667, "formation_energy_eV_per_atom": -0.183, "structure_is_from": "our own calculations"}, {"formula": "Mg3As2", "space_group": "Ia-3", "share_of_atoms": 0.333, "formation_energy_eV_per_atom": -0.794, "structure_is_from": "the Materials Project"}], "energy_above_that_mixture_meV_per_atom": -55}, "notes_on_the_results": {"notes": ["Through its 6 As, Mg shares edges with 6 Mg and 6 Be, and corners with 12 Be. Through its 4 As, Be shares edges with 3 Mg and 3 Be, and corners with 6 Mg and 6 Be (Be–As–Be 111°).", "The relaxed crystal is itself among the listed phases, one from the Materials Project, and the Materials Project or the COD lists a sample in its space group.", "No moments survive from a start with parallel spins.", "The band gap is indirect, from Γ to K. The least direct gap lies at Γ.", "At its size, the gap in r²SCAN is typically 20 to 40% too narrow, by our tests, and can be under half the real one."]}, "run_times": {"relaxation_and_ground_state": ["r²SCAN single point, 2 runs (5 atoms): 4 s (576 k-points) and 5 s (144 k-points, spin-polarised) on 4 vCPUs.", "r²SCAN relaxation (5 atoms, 288 k-points, 5 steps): 4 s on 4 vCPUs (Intel Xeon 6975P-C).", "r²SCAN single point with band energies, 2 runs (5 atoms, 320 k-points): 4 s (bands at 8 k-points) and 5 s (bands at 191 k-points) on 4 vCPUs.", "Together these used 88 vCPU-seconds."]}}